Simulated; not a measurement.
{"formula": "ZrSnSb", "space_group": "P4/nmm", "property": "electric field gradients and quadrupole couplings", "method": {"name": "r²SCAN", "program": "dft", "known_error": "In our tests on 74 crystals, 83 quadrupole couplings of various elements lay typically 10% from the measured ones, and within 25% four times in five, though small ones can be far off."}, "notes": ["The gradients are for atoms at rest. Vzz is the tensor's principal value of largest size. A coupling is the size of eQVzz/h, for the isotope's tabulated quadrupole moment Q (Stone, IAEA, INDC(NDS)-0833, 2021).", "Spin–orbit coupling is left out, which can move the gradients at and beside Sn and Sb. In our tests it moved some heavy elements' by next to nothing, and Bi's in Bi₂Se₃ by over half."], "caution": "Some of these results are doubtful; see the notes after them.", "structure": {"origin_choice": 2, "cell": {"a": 4.032, "c": 8.854}, "sites": [["Zr", "2c", 0.25, 0.25, 0.2669], ["Sn", "2a", 0.75, 0.25, 0], ["Sb", "2c", 0.25, 0.25, 0.6165]], "relaxed_in": "r²SCAN", "starting_structure": "a calculated one from the Alexandria database"}, "values": {"sites": {"Zr": {"Vzz_1e21_V_per_m2": -1.51, "asymmetry": 0.0, "isotope": "91Zr", "quadrupole_coupling_size_MHz": 6.43, "highest_NQR_line_MHz": 1.93}, "Sn": {"Vzz_1e21_V_per_m2": -19.7, "asymmetry": 0.0}, "Sb": {"Vzz_1e21_V_per_m2": 5.38, "asymmetry": 0.0, "Vzz_axis": "along c (towards a neighbouring Zr)", "isotope": "121Sb", "quadrupole_coupling_size_MHz": 70.6, "highest_NQR_line_MHz": 21.2}}}, "ground_state": {"method": "r²SCAN", "program": "dft", "energy_above_hull_meV_per_atom": 2, "magnetic_order": "none"}, "notes_on_the_results": {"notes": ["At Sb, a coarser mesh of k-points changes the gradient by 10%.", "By Löwdin's projections, Sb's p orbital along the axis of Vzz holds 1.16 electrons, and the two across it 1.19 each on average. These counts move charge from anions to cations, so they compare only between sites with like neighbours, and to about 0.03 electron. In our tests an imbalance of under 0.2 electron followed the gradient poorly.", "At Zr and Sn, a coarser mesh of k-points may change the gradient by up to a quarter, or by 0.04 × 10²¹ V/m² where it is small."]}, "run_times": {"this_property": ["r²SCAN single point with electric field gradients (6 atoms, 2,700 k-points): 12 s on 16 vCPUs (AMD EPYC).", "r²SCAN single point with electric field gradients (6 atoms, 1,210 k-points): 16 s on 4 vCPUs (AMD EPYC).", "r²SCAN single point (6 atoms, 576 k-points): 17 s on 4 vCPUs (AMD EPYC).", "Together these used 5.4 vCPU-minutes."]}}